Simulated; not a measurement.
{"formula": "C8H19AlCl2N2", "space_group": "P2_1", "property": "electric field gradients and quadrupole couplings", "method": {"name": "r²SCAN+rVV10", "program": "dft", "known_error": "In our tests on 74 crystals, 83 quadrupole couplings of various elements lay typically 10% from the measured ones, and within 25% four times in five, though small ones can be far off."}, "notes": ["The gradients are for atoms at rest. Vzz is the tensor's principal value of largest size. A coupling is the size of eQVzz/h, for the isotope's tabulated quadrupole moment Q (Stone, IAEA, INDC(NDS)-0833, 2021). A site's number counts its element's sites in the structure's order.", "Our tests had no ²H, and no ¹⁴N in a molecule. Where water or a CH₃, NH₃ or NH₄ group turns, a measured coupling is an average, and can be far smaller.", "The remaining notes are on the crystal's structure and ground state.", "In a crystal of molecules, the gap in r²SCAN+rVV10 was typically 35 to 45% narrower than by G₀W₀ in our tests."], "structure": {"cell": {"a": 7.052, "b": 9.007, "c": 9.906, "beta": 108.39}, "sites": [["N", "2a", 0.0734, 0, 0.275], ["N", "2a", 0.2115, 0.3309, 0.9061], ["H", "2a", 0.0824, 0.2409, 0.4613], ["H", "2a", 0.0966, 0.9803, 0.5593], ["H", "2a", 0.15, 0.6626, 0.736], ["H", "2a", 0.1808, 0.4967, 0.6509], ["H", "2a", 0.192, 0.2819, 0.328], ["H", "2a", 0.2134, 0.2547, 0.7044], ["H", "2a", 0.2381, 0.5549, 0.9653], ["H", "2a", 0.2417, 0.1145, 0.8345], ["H", "2a", 0.2481, 0.1802, 0.0747], ["H", "2a", 0.2594, 0.3705, 0.1238], ["H", "2a", 0.2565, 0.8469, 0.5193], ["H", "2a", 0.3447, 0.2589, 0.5068], ["H", "2a", 0.359, 1.0029, 0.6266], ["H", "2a", 0.4236, 0.4923, 0.8914], ["H", "2a", 0.4455, 0.2361, 0.8434], ["H", "2a", 0.4654, 0.2877, 0.084], ["H", "2a", 0.4407, 0.0992, 0.2845], ["H", "2a", 0.4466, 0.9124, 0.3425], ["H", "2a", 0.4427, 0.5532, 0.5344], ["Al", "2a", 0.0825, 0.8439, 0.1642], ["C", "2a", 0.1305, 0.5418, 0.7374], ["C", "2a", 0.2111, 0.2185, 0.4254], ["C", "2a", 0.2361, 0.9654, 0.5346], ["C", "2a", 0.2329, 0.0526, 0.4003], ["C", "2a", 0.2648, 0.4875, 0.8814], ["C", "2a", 0.2831, 0.2272, 0.8161], ["C", "2a", 0.3026, 0.2896, 0.0574], ["C", "2a", 0.431, 0.0282, 0.3713], ["Cl", "2a", 0.1802, 0.8734, 0.9808], ["Cl", "2a", 0.2077, 0.6371, 0.2604]], "relaxed_in": "r²SCAN+rVV10", "starting_structure": "a measured one from the Crystallography Open Database"}, "values": {"sites": {"N1": {"Vzz_1e21_V_per_m2": -9.43, "asymmetry": 0.65, "isotope": "14N", "quadrupole_coupling_size_MHz": 4.66, "highest_NQR_line_MHz": 4.25}, "N2": {"Vzz_1e21_V_per_m2": -6.91, "asymmetry": 0.02, "isotope": "14N", "quadrupole_coupling_size_MHz": 3.42, "highest_NQR_line_MHz": 2.58}, "H1": {"Vzz_1e21_V_per_m2": 2.79, "asymmetry": 0.01, "isotope": "2H", "quadrupole_coupling_size_MHz": 0.193, "highest_NQR_line_MHz": 0.145}, "H2": {"Vzz_1e21_V_per_m2": 2.78, "asymmetry": 0.02, "isotope": "2H", "quadrupole_coupling_size_MHz": 0.192, "highest_NQR_line_MHz": 0.145}, "H3": {"Vzz_1e21_V_per_m2": 2.64, "asymmetry": 0.04, "isotope": "2H", "quadrupole_coupling_size_MHz": 0.183, "highest_NQR_line_MHz": 0.139}, "H4": {"Vzz_1e21_V_per_m2": 2.59, "asymmetry": 0.03, "isotope": "2H", "quadrupole_coupling_size_MHz": 0.179, "highest_NQR_line_MHz": 0.136}, "H5": {"Vzz_1e21_V_per_m2": 2.8, "asymmetry": 0.02, "isotope": "2H", "quadrupole_coupling_size_MHz": 0.194, "highest_NQR_line_MHz": 0.146}, "H6": {"Vzz_1e21_V_per_m2": 2.77, "asymmetry": 0.08, "isotope": "2H", "quadrupole_coupling_size_MHz": 0.191, "highest_NQR_line_MHz": 0.147}, "H7": {"Vzz_1e21_V_per_m2": 2.63, "asymmetry": 0.07, "isotope": "2H", "quadrupole_coupling_size_MHz": 0.182, "highest_NQR_line_MHz": 0.139}, "H8": {"Vzz_1e21_V_per_m2": 2.73, "asymmetry": 0.08, "isotope": "2H", "quadrupole_coupling_size_MHz": 0.188, "highest_NQR_line_MHz": 0.145}, "H9": {"Vzz_1e21_V_per_m2": 2.68, "asymmetry": 0.09, "isotope": "2H", "quadrupole_coupling_size_MHz": 0.186, "highest_NQR_line_MHz": 0.143}, "H10": {"Vzz_1e21_V_per_m2": 2.72, "asymmetry": 0.08, "isotope": "2H", "quadrupole_coupling_size_MHz": 0.188, "highest_NQR_line_MHz": 0.145}, "H11": {"Vzz_1e21_V_per_m2": 2.77, "asymmetry": 0.02, "isotope": "2H", "quadrupole_coupling_size_MHz": 0.192, "highest_NQR_line_MHz": 0.145}, "H12": {"Vzz_1e21_V_per_m2": 2.82, "asymmetry": 0.02, "isotope": "2H", "quadrupole_coupling_size_MHz": 0.195, "highest_NQR_line_MHz": 0.147}, "H13": {"Vzz_1e21_V_per_m2": 2.78, "asymmetry": 0.02, "isotope": "2H", "quadrupole_coupling_size_MHz": 0.192, "highest_NQR_line_MHz": 0.145}, "H14": {"Vzz_1e21_V_per_m2": 2.66, "asymmetry": 0.06, "isotope": "2H", "quadrupole_coupling_size_MHz": 0.184, "highest_NQR_line_MHz": 0.141}, "H15": {"Vzz_1e21_V_per_m2": 2.67, "asymmetry": 0.07, "isotope": "2H", "quadrupole_coupling_size_MHz": 0.184, "highest_NQR_line_MHz": 0.141}, "H16": {"Vzz_1e21_V_per_m2": 2.68, "asymmetry": 0.07, "isotope": "2H", "quadrupole_coupling_size_MHz": 0.185, "highest_NQR_line_MHz": 0.142}, "H17": {"Vzz_1e21_V_per_m2": 2.84, "asymmetry": 0.03, "isotope": "2H", "quadrupole_coupling_size_MHz": 0.196, "highest_NQR_line_MHz": 0.149}, "H18": {"Vzz_1e21_V_per_m2": 2.74, "asymmetry": 0.03, "isotope": "2H", "quadrupole_coupling_size_MHz": 0.189, "highest_NQR_line_MHz": 0.144}, "H19": {"Vzz_1e21_V_per_m2": 2.77, "asymmetry": 0.03, "isotope": "2H", "quadrupole_coupling_size_MHz": 0.191, "highest_NQR_line_MHz": 0.145}, "Al": {"Vzz_1e21_V_per_m2": -3.87, "asymmetry": 0.32, "isotope": "27Al", "quadrupole_coupling_size_MHz": 13.7, "highest_NQR_line_MHz": 4.04}, "C1": {"Vzz_1e21_V_per_m2": 1.7, "asymmetry": 0.57}, "C2": {"Vzz_1e21_V_per_m2": 0.34, "asymmetry": 0.35}, "C3": {"Vzz_1e21_V_per_m2": 0.34, "asymmetry": 0.23}, "C4": {"Vzz_1e21_V_per_m2": 1.79, "asymmetry": 0.07}, "C5": {"Vzz_1e21_V_per_m2": 3.38, "asymmetry": 0.16}, "C6": {"Vzz_1e21_V_per_m2": 3.4, "asymmetry": 0.08}, "C7": {"Vzz_1e21_V_per_m2": 3.39, "asymmetry": 0.09}, "C8": {"Vzz_1e21_V_per_m2": -0.44, "asymmetry": 0.69}, "Cl1": {"Vzz_1e21_V_per_m2": 10.8, "asymmetry": 0.13, "Vzz_axis": "towards a neighbouring Al", "isotope": "35Cl", "quadrupole_coupling_size_MHz": 21.4, "highest_NQR_line_MHz": 10.7}, "Cl2": {"Vzz_1e21_V_per_m2": 11.0, "asymmetry": 0.11, "Vzz_axis": "towards a neighbouring Al", "isotope": "35Cl", "quadrupole_coupling_size_MHz": 21.7, "highest_NQR_line_MHz": 10.9}}}, "ground_state": {"method": "r²SCAN+rVV10", "program": "dft", "energy_above_hull_meV_per_atom": 115, "magnetic_order": "none"}, "notes_on_the_results": {"notes": ["By Löwdin's projections, Cl1's p orbital along the axis of Vzz holds 1.72 electrons, and the two across it 1.91 each on average; Cl2's p orbital along the axis of Vzz holds 1.71 electrons, and the two across it 1.91 each on average. These counts move charge from anions to cations, so they compare only between sites with like neighbours, and to about 0.03 electron. In our tests an imbalance of under 0.2 electron followed the gradient poorly."]}, "run_times": {"this_property": ["r²SCAN+rVV10 single point with electric field gradients (64 atoms, 72 k-points): 29 s on 16 vCPUs (AMD EPYC).", "r²SCAN+rVV10 single point (64 atoms, 72 k-points): 51 s on 16 vCPUs (AMD EPYC).", "Together these used 21 vCPU-minutes."]}}